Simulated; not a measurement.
{"material": "amorphous Lu₂O₃ on monolayer WSe₂", "family": "amorphous insulators on monolayer channels", "design": {"channel": "WSe2", "host": "Lu", "guest": null, "share": 0.2, "nitrogen": 0}, "what": "one periodic stack of amorphous Lu₂O₃ and monolayer WSe₂, with two interfaces", "formula": "Lu48W12H8O76Se24", "method": "A stack is periodic, with one perfect trigonal prismatic sheet of 12 formula units between the two faces of a film of the insulator. The film was melted and quenched alone by the learned potential PET-MAD, with every mass set to 25 u, and four hydrogens on each face, which extra anions balance (two H₂O in an oxide). Restraints kept it within 21 Å, the anions apart, and each hydrogen on an anion near its face. That potential, with D3's dispersion, laid the sheet on the film and set the stack's height. Then r²SCAN+rVV10 relaxed its atoms for up to about eight steps at Γ, and r²SCAN at one other k-point lined up the sheet and the film's middle by the potentials at their atoms. The insulator's edges are medians over 6 cells of the glass alone, which PET-MAD quenched and r²SCAN relaxed. They are from PBE0 with 1/ε∞ of exact exchange, in one snapshot of PET-MAD's zero-point and 300 K vibrations. The sheet is cut from the 2H crystal, as r²SCAN+rVV10 relaxes that. Its edges are the free sheet's in HSE06, each moved as spin–orbit coupling moves r²SCAN's. The code is our DFT code, but for the crystal, the spin–orbit shifts and the glass's ε∞, which are VASP's.", "check_against_measurements": {"summary": "This method failed its check, against 20 barriers for holes by photoemission on MoS₂ and WS₂ of one or more layers. A change of insulator was 1.31 eV off (root mean square), where 0.5 was allowed and predicting no change gives 1.28. The values were 1.0 eV off, and the worst, one each of TiO₂ and ZnO, 2.5 eV. Three changes of channel on silica were 0.95 eV off, against 0.57. Six conduction edges by internal photoemission were from 0.4 eV too low to 1.4 eV too high. These figures are from before hydrogen was tethered to the anions in the melt. The channel's gap, which the barrier for electrons subtracts, is unchecked, as are the density, the permittivity and the bonds.", "properties": {}}, "caveats": ["The barriers rest on the dipoles of the film's faces, which the potential and the assumed amount of hydrogen set, and the standard errors leave that out. The potential feels no long-range field, and nothing keeps a film unpolarised. So a stack's barriers are for the film's middle, between faces whose own can differ by 2 eV. An insulator that is grown on a sheet may meet it quite differently, and its screening of the sheet's gap isn't included.", "A stack has a gap if r²SCAN gives it over 0.3 eV at its one k-point. The others are averaged in, and the mean is unsound if they are the majority.", "By our own rule, a cell is partly crystallised if its cations' strongest Bragg peak is over half a perfect crystal's. Glassy ones have 0.15 to 0.4 of it, and some lie between.", "The hybrid's gaps of these glasses can miss those of real films by about 2 eV either way. Silica's is 9.9 eV against a measured 8.9 (Afanas'ev and Stesmans, 2000).", "The quick quench leaves defects in some films, such as molecules of water, or silicon with under four anions."], "this_stack": {"electron_barrier_ev": 2.334, "hole_barrier_ev": 1.398, "r2scan_gap_at_one_k_point_ev": 1.817}, "mean_of_all_stacks": {"electron_barrier_ev": 2.285, "hole_barrier_ev": 1.447, "percent_with_a_gap": 100.0}, "partly_crystallised": false, "strongest_bragg_peak_of_the_cations": 0.276, "closest_pair_across_without_hydrogen": {"atoms": "Se–O", "angstrom": 2.82}, "hydrogens_on_no_anion": 0, "oxygens_with_two_or_more_hydrogens": 0, "quench_ps": 14.4, "structure_from_learned_potential": {"lattice_angstrom": [[11.424, 0.0, 0.0], [-5.712, 9.894, 0.0], [0.0, 0.0, 24.127]], "sites_fractional": [["W", 0.1606, 0.6386, 0.0604], ["Se", 0.8251, 0.2991, 0.9963], ["Se", 0.8254, 0.301, 0.1277], ["W", 0.3266, 0.9714, 0.0597], ["Se", 0.9921, 0.6369, 0.9919], ["Se", 0.9924, 0.6375, 0.1292], ["W", 0.1595, 0.1375, 0.06], ["Se", 0.8259, 0.8049, 0.9917], ["Se", 0.8249, 0.8028, 0.1292], ["W", 0.3255, 0.4697, 0.0589], ["Se", 0.9929, 0.1368, 0.9913], ["Se", 0.9939, 0.1362, 0.1302], ["W", 0.4927, 0.8056, 0.0592], ["Se", 0.1578, 0.4707, 0.9908], ["Se", 0.1627, 0.4727, 0.1296], ["W", 0.4924, 0.3039, 0.0595], ["Se", 0.1589, 0.9704, 0.9908], ["Se", 0.1599, 0.971, 0.1289], ["W", 0.6598, 0.637, 0.0592], ["Se", 0.3259, 0.3029, 0.99], ["Se", 0.3266, 0.3051, 0.1285], ["W", 0.8262, 0.9711, 0.0608], ["Se", 0.4928, 0.6374, 0.9903], ["Se", 0.4932, 0.6385, 0.1261], ["W", 0.6538, 0.1319, 0.061], ["Se", 0.3256, 0.8043, 0.9906], ["Se", 0.3273, 0.8058, 0.1286], ["W", 0.8243, 0.4716, 0.0609], ["Se", 0.4924, 0.137, 0.9904], ["Se", 0.491, 0.1378, 0.1294], ["W", 0.9926, 0.8048, 0.0603], ["Se", 0.6597, 0.4702, 0.9905], ["Se", 0.657, 0.4708, 0.1286], ["W", 0.997, 0.303, 0.0614], ["Se", 0.6605, 0.9707, 0.991], ["Se", 0.6577, 0.9686, 0.1298], ["O", 0.7103, 0.7061, 0.6807], ["O", 0.8882, 0.3594, 0.4757], ["O", 0.1526, 0.8494, 0.6478], ["O", 0.2877, 0.4725, 0.3419], ["O", 0.4213, 0.5462, 0.2504], ["O", 0.4168, 0.8596, 0.6367], ["O", 0.4265, 0.1828, 0.7308], ["Lu", 0.0439, 0.544, 0.8512], ["Lu", 0.836, 0.6268, 0.7174], ["O", 0.6548, 0.4809, 0.7553], ["Lu", 0.8502, 0.3623, 0.5909], ["O", 0.4114, 0.5594, 0.5459], ["O", 0.2725, 0.7466, 0.5342], ["O", 0.8661, 0.4592, 0.3494], ["Lu", 0.2484, 0.8241, 0.3111], ["O", 0.3042, 0.3576, 0.7577], ["Lu", 0.3846, 0.8291, 0.8125], ["Lu", 0.9947, 0.1857, 0.6321], ["O", 0.4554, 0.2888, 0.3013], ["O", 0.0897, 0.4208, 0.8024], ["O", 0.8982, 0.8495, 0.3933], ["Lu", 0.1923, 0.7028, 0.6246], ["O", 0.6317, 0.2017, 0.629], ["O", 0.749, 0.0532, 0.3993], ["Lu", 0.5591, 0.0215, 0.3693], ["O", 0.1052, 0.2069, 0.4817], ["O", 0.7216, 0.5224, 0.4501], ["O", 0.4324, 0.3472, 0.5217], ["Lu", 0.4889, 0.4888, 0.3272], ["Lu", 0.349, 0.9398, 0.48], ["Lu", 0.3491, 0.9733, 0.6925], ["Lu", 0.1118, 0.551, 0.5117], ["O", 0.6216, 0.8295, 0.6016], ["Lu", 0.4904, 0.2326, 0.5702], ["Lu", 0.3703, 0.6734, 0.3899], ["Lu", 0.7963, 0.8437, 0.5555], ["O", 0.165, 0.0874, 0.8256], ["O", 0.7806, 0.4302, 0.2342], ["O", 0.1493, 0.1037, 0.383], ["Lu", 0.6526, 0.0313, 0.6192], ["Lu", 0.7234, 0.8545, 0.8492], ["Lu", 0.1325, 0.982, 0.5918], ["Lu", 0.032, 0.9503, 0.3237], ["O", 0.015, 0.3894, 0.2763], ["O", 0.7868, 0.0647, 0.6845], ["O", 0.8853, 0.1108, 0.8244], ["Lu", 0.2499, 0.5093, 0.7276], ["Lu", 0.3025, 0.2421, 0.681], ["O", 0.5293, 0.1187, 0.5057], ["Lu", 0.9535, 0.4228, 0.7308], ["O", 0.9976, 0.5785, 0.5751], ["O", 0.4026, 0.584, 0.6666], ["Lu", 0.7131, 0.854, 0.4203], ["O", 0.1767, 0.6296, 0.3489], ["O", 0.1828, 0.7457, 0.8529], ["O", 0.9621, 0.8205, 0.7469], ["Lu", 0.2256, 0.5301, 0.2694], ["Lu", 0.0967, 0.2134, 0.7838], ["O", 0.4095, 0.3651, 0.4074], ["O", 0.7437, 0.2741, 0.7575], ["O", 0.7139, 0.8796, 0.7632], ["O", 0.0166, 0.7533, 0.3152], ["O", 0.4373, 0.8323, 0.3277], ["O", 0.8457, 0.4265, 0.887], ["O", 0.5823, 0.9322, 0.8485], ["Lu", 0.2454, 0.3522, 0.5409], ["O", 0.6841, 0.1548, 0.3024], ["Lu", 0.8805, 0.1961, 0.3161], ["O", 0.5042, 0.9408, 0.7365], ["Lu", 0.542, 0.5288, 0.4736], ["O", 0.8354, 0.4613, 0.6697], ["Lu", 0.5061, 0.5116, 0.7989], ["O", 0.187, 0.2138, 0.6055], ["Lu", 0.0539, 0.9925, 0.4627], ["Lu", 0.0865, 0.8702, 0.8163], ["O", 0.0788, 0.1071, 0.7103], ["Lu", 0.2003, 0.3189, 0.4044], ["O", 0.3355, 0.1009, 0.6286], ["Lu", 0.8737, 0.9202, 0.7038], ["O", 0.828, 0.1567, 0.5695], ["O", 0.013, 0.6262, 0.4505], ["Lu", 0.3734, 0.1516, 0.8152], ["O", 0.5754, 0.2199, 0.3888], ["O", 0.2171, 0.5011, 0.4493], ["Lu", 0.5375, 0.7812, 0.7003], ["Lu", 0.6967, 0.3756, 0.8242], ["O", 0.6171, 0.6536, 0.8562], ["Lu", 0.5551, 0.5719, 0.6181], ["O", 0.9399, 0.9706, 0.6177], ["Lu", 0.4721, 0.7607, 0.5351], ["O", 0.5034, 0.3752, 0.6435], ["O", 0.9342, 0.0476, 0.2806], ["O", 0.5629, 0.1493, 0.8413], ["O", 0.3345, 0.9664, 0.3925], ["Lu", 0.9, 0.1763, 0.4737], ["Lu", 0.3671, 0.169, 0.3716], ["Lu", 0.8535, 0.6365, 0.3808], ["O", 0.974, 0.8325, 0.5278], ["O", 0.9086, 0.8326, 0.867], ["O", 0.6318, 0.7482, 0.4928], ["Lu", 0.0241, 0.4754, 0.3976], ["O", 0.411, 0.67, 0.7742], ["O", 0.473, 0.8448, 0.4489], ["O", 0.23, 0.0234, 0.5099], ["O", 0.0554, 0.3257, 0.6983], ["Lu", 0.661, 0.3356, 0.3092], ["O", 0.1401, 0.6043, 0.7019], ["O", 0.995, 0.2736, 0.3897], ["O", 0.1785, 0.6799, 0.2434], ["O", 0.8626, 0.9765, 0.4841], ["Lu", 0.9734, 0.5621, 0.2713], ["Lu", 0.6814, 0.3115, 0.4638], ["Lu", 0.6231, 0.3163, 0.6951], ["O", 0.916, 0.5503, 0.7893], ["O", 0.5489, 0.6523, 0.3915], ["O", 0.7113, 0.3886, 0.5464], ["O", 0.7146, 0.6303, 0.5616], ["Lu", 0.8691, 0.6143, 0.5211], ["O", 0.6953, 0.5438, 0.3242], ["O", 0.2874, 0.9417, 0.7802], ["O", 0.0813, 0.3894, 0.5697], ["Lu", 0.6929, 0.0656, 0.7743], ["O", 0.5012, 0.3515, 0.8432], ["O", 0.2411, 0.0168, 0.2909], ["H", 0.924, 0.0399, 0.2408], ["H", 0.2962, 0.0936, 0.2674], ["H", 0.7792, 0.3686, 0.2065], ["H", 0.475, 0.5833, 0.2175], ["H", 0.5716, 0.0786, 0.861], ["H", 0.8495, 0.7383, 0.8762], ["H", 0.8218, 0.3781, 0.9217], ["H", 0.8967, 0.1683, 0.8556]]}, "structure_after_r2scan": {"lattice_angstrom": [[11.424, 0.0, 0.0], [-5.712, 9.894, 0.0], [0.0, 0.0, 24.127]], "sites_fractional": [["W", 0.1718, 0.5851, 0.0586], ["Se", 0.8366, 0.2472, 0.9903], ["Se", 0.8355, 0.2498, 0.1267], ["W", 0.3365, 0.9168, 0.0579], ["Se", 0.0061, 0.5865, 0.9897], ["Se", 0.0025, 0.5831, 0.1271], ["W", 0.1704, 0.0839, 0.0579], ["Se", 0.8375, 0.7502, 0.9904], ["Se", 0.8356, 0.7492, 0.1272], ["W", 0.3365, 0.417, 0.0571], ["Se", 0.0038, 0.0842, 0.9888], ["Se", 0.0041, 0.0837, 0.1277], ["W", 0.504, 0.7509, 0.057], ["Se", 0.1692, 0.4178, 0.9887], ["Se", 0.1721, 0.4183, 0.1277], ["W", 0.5022, 0.2497, 0.0563], ["Se", 0.1702, 0.9178, 0.9884], ["Se", 0.1716, 0.9184, 0.1279], ["W", 0.6691, 0.5823, 0.0568], ["Se", 0.3351, 0.2497, 0.9874], ["Se", 0.3379, 0.2513, 0.1266], ["W", 0.8371, 0.918, 0.0583], ["Se", 0.503, 0.5835, 0.9872], ["Se", 0.5044, 0.584, 0.1251], ["W", 0.6683, 0.0813, 0.0579], ["Se", 0.3369, 0.7507, 0.9882], ["Se", 0.3389, 0.7516, 0.1275], ["W", 0.8356, 0.4174, 0.0574], ["Se", 0.5027, 0.0819, 0.9879], ["Se", 0.503, 0.0847, 0.1268], ["W", 0.0055, 0.7522, 0.0587], ["Se", 0.6691, 0.4167, 0.9871], ["Se", 0.6665, 0.4158, 0.1252], ["W", 0.0049, 0.2508, 0.0587], ["Se", 0.6715, 0.9167, 0.988], ["Se", 0.6693, 0.9163, 0.1274], ["O", 0.777, 0.7231, 0.663], ["O", 0.8754, 0.3734, 0.4774], ["O", 0.1226, 0.8467, 0.6541], ["O", 0.2865, 0.4957, 0.3477], ["O", 0.405, 0.5561, 0.2512], ["O", 0.3781, 0.827, 0.6415], ["O", 0.427, 0.1961, 0.7278], ["Lu", 0.0541, 0.5551, 0.8471], ["Lu", 0.8826, 0.6446, 0.7113], ["O", 0.6845, 0.5047, 0.7464], ["Lu", 0.8364, 0.3704, 0.583], ["O", 0.406, 0.5769, 0.5715], ["O", 0.2653, 0.7635, 0.5344], ["O", 0.8491, 0.4762, 0.3497], ["Lu", 0.2372, 0.8408, 0.3151], ["O", 0.3103, 0.3599, 0.7633], ["Lu", 0.379, 0.8635, 0.8228], ["Lu", 0.0015, 0.2127, 0.628], ["O", 0.4472, 0.3049, 0.2976], ["O", 0.0972, 0.4238, 0.8022], ["O", 0.8857, 0.8678, 0.3954], ["Lu", 0.1615, 0.6999, 0.6263], ["O", 0.6211, 0.2101, 0.6223], ["O", 0.7485, 0.0782, 0.3975], ["Lu", 0.5499, 0.0342, 0.3677], ["O", 0.098, 0.222, 0.485], ["O", 0.712, 0.5426, 0.4471], ["O", 0.4234, 0.371, 0.5194], ["Lu", 0.4815, 0.5037, 0.3283], ["Lu", 0.3444, 0.9554, 0.478], ["Lu", 0.3378, 0.9817, 0.693], ["Lu", 0.1064, 0.5688, 0.5099], ["O", 0.6232, 0.8512, 0.6184], ["Lu", 0.4765, 0.2459, 0.5666], ["Lu", 0.369, 0.6926, 0.3952], ["Lu", 0.785, 0.8603, 0.559], ["O", 0.1707, 0.1057, 0.8327], ["O", 0.7815, 0.4285, 0.2301], ["O", 0.1414, 0.1204, 0.3851], ["Lu", 0.6722, 0.0614, 0.6319], ["Lu", 0.7221, 0.862, 0.8378], ["Lu", 0.1231, 0.9927, 0.5928], ["Lu", 0.0222, 0.9677, 0.3265], ["O", 0.0102, 0.4129, 0.2843], ["O", 0.8251, 0.1334, 0.6912], ["O", 0.8877, 0.1143, 0.8197], ["Lu", 0.2511, 0.5209, 0.7346], ["Lu", 0.2997, 0.2553, 0.6803], ["O", 0.5162, 0.1425, 0.4989], ["Lu", 0.9479, 0.3976, 0.7271], ["O", 0.9834, 0.5905, 0.5721], ["O", 0.4482, 0.5866, 0.6949], ["Lu", 0.6941, 0.8777, 0.4271], ["O", 0.1728, 0.6489, 0.3553], ["O", 0.1764, 0.7651, 0.8596], ["O", 0.9486, 0.8244, 0.7579], ["Lu", 0.2213, 0.5552, 0.2772], ["Lu", 0.101, 0.218, 0.783], ["O", 0.4061, 0.3767, 0.4044], ["O", 0.738, 0.2831, 0.7589], ["O", 0.7066, 0.8902, 0.7501], ["O", 0.0057, 0.7695, 0.3171], ["O", 0.4251, 0.842, 0.3265], ["O", 0.8602, 0.4203, 0.8843], ["O", 0.5927, 0.9511, 0.8454], ["Lu", 0.2467, 0.3806, 0.5425], ["O", 0.6818, 0.1704, 0.2992], ["Lu", 0.8733, 0.2086, 0.321], ["O", 0.5254, 0.9912, 0.7231], ["Lu", 0.5441, 0.5601, 0.4791], ["O", 0.8418, 0.4497, 0.6665], ["Lu", 0.5219, 0.5227, 0.7817], ["O", 0.1904, 0.2301, 0.6035], ["Lu", 0.0445, 0.0093, 0.4646], ["Lu", 0.0868, 0.8923, 0.8229], ["O", 0.0934, 0.1024, 0.713], ["Lu", 0.2012, 0.3389, 0.4094], ["O", 0.3261, 0.1031, 0.6277], ["Lu", 0.8827, 0.9249, 0.7012], ["O", 0.8227, 0.1679, 0.5709], ["O", 0.0064, 0.6403, 0.4519], ["Lu", 0.3783, 0.182, 0.8124], ["O", 0.5678, 0.2339, 0.3837], ["O", 0.2404, 0.5199, 0.4616], ["Lu", 0.5118, 0.798, 0.7038], ["Lu", 0.7126, 0.3969, 0.8216], ["O", 0.5938, 0.6656, 0.8417], ["Lu", 0.5752, 0.5875, 0.6259], ["O", 0.9387, 0.9995, 0.6166], ["Lu", 0.4534, 0.771, 0.5572], ["O", 0.504, 0.3833, 0.6415], ["O", 0.9239, 0.0623, 0.2829], ["O", 0.5521, 0.1625, 0.8443], ["O", 0.3233, 0.9814, 0.3906], ["Lu", 0.8971, 0.1953, 0.4755], ["Lu", 0.3589, 0.1848, 0.3686], ["Lu", 0.8308, 0.6555, 0.3767], ["O", 0.9601, 0.847, 0.5309], ["O", 0.907, 0.864, 0.8735], ["O", 0.6023, 0.7787, 0.5021], ["Lu", 0.0051, 0.491, 0.3959], ["O", 0.3721, 0.7145, 0.7735], ["O", 0.4798, 0.8817, 0.4411], ["O", 0.2189, 0.0311, 0.5107], ["O", 0.0914, 0.3354, 0.6994], ["Lu", 0.6504, 0.3465, 0.3051], ["O", 0.1213, 0.5893, 0.6993], ["O", 0.9961, 0.2985, 0.3939], ["O", 0.1659, 0.6959, 0.2456], ["O", 0.8507, 0.9917, 0.4873], ["Lu", 0.9612, 0.5782, 0.2714], ["Lu", 0.6697, 0.3313, 0.4597], ["Lu", 0.6255, 0.3256, 0.6922], ["O", 0.9266, 0.5477, 0.786], ["O", 0.5508, 0.6714, 0.3956], ["O", 0.6956, 0.4056, 0.5432], ["O", 0.6898, 0.642, 0.5506], ["Lu", 0.8603, 0.6318, 0.5183], ["O", 0.6879, 0.5613, 0.3148], ["O", 0.285, 0.9601, 0.7814], ["O", 0.0696, 0.4034, 0.5705], ["Lu", 0.6985, 0.084, 0.7732], ["O", 0.5232, 0.3802, 0.8362], ["O", 0.2285, 0.0321, 0.2905], ["H", 0.8956, 0.04, 0.2448], ["H", 0.2818, 0.1076, 0.2659], ["H", 0.792, 0.3566, 0.2143], ["H", 0.4584, 0.5824, 0.2181], ["H", 0.5744, 0.1002, 0.8627], ["H", 0.8654, 0.7792, 0.8933], ["H", 0.8374, 0.3696, 0.9184], ["H", 0.8978, 0.157, 0.8554]]}, "definitions": "The barrier for holes is the channel's valence edge less the insulator's, and that for electrons is the insulator's conduction edge less the channel's. By our own rule, the glass's valence edge passes over one filled level for every 20 anions, which in oxides usually puts it 0.2 to 0.7 eV under the highest, and with nitrogen can put it further. Its conduction edge passes over up to as many empty levels that are spread over fewer than ten atoms.", "run_times": ["r²SCAN and HSE06 on the channel in our DFT code, 2 runs (3 to 12 atoms): 24 to 45 s each on 16 vCPUs (AMD EPYC, Intel Xeon).", "melt, quench and vibrations of the glass with PET-MAD, 6 runs (100 atoms): 776 to 1,995 s each on 4 vCPUs (AMD EPYC, Intel Xeon).", "r²SCAN relaxation of the glass in our DFT code, 6 runs (100 atoms): 135 to 831 s each on 16 vCPUs (AMD EPYC).", "levels of the glass in our DFT code, once with HSE06 and twice with dielectric-dependent PBE0, 6 runs (100 atoms): 531 to 915 s each on 16 vCPUs (AMD EPYC, Intel Xeon).", "melt and quench of the film with PET-MAD, 16 runs (132 atoms): 751 to 2,851 s each on 4 vCPUs (AMD EPYC, Intel Xeon).", "relaxation of the sheet on the film with PET-MAD and D3, 16 runs (168 atoms): 379 to 707 s each on 4 vCPUs (AMD EPYC).", "r²SCAN+rVV10 relaxation of the stack in our DFT code, 16 runs (168 atoms): 121 to 255 s each on 16 vCPUs (AMD EPYC, Intel Xeon)."]}